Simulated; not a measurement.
{"series": "Knocking Br, kicked with any ligands of its own, off bare Al(111), along the normal, after a modification (added Br)", "what_changes": "the coverage, and with it the site", "about": "These values are gathered from the members' own records, and the series may have further members that aren't given here. A pair of members is compared in the methods that have both. The methods disagree on it if two put it in opposite orders, each by more than any stated margin, and it's otherwise too close to tell if one is within that margin. Signs are counted likewise. A percentage is null where the mean size is within the margin. Agreement between methods doesn't show that they're right.", "quantities": [{"quantity": "the least kick that takes it off, in eV", "methods_and_checks": ["Molecular dynamics in r²SCAN in VASP, on few k-points, with each threshold found to within 3%. Where surfaces are compared, each has one site, chosen for its few bonds to the host, and beside a foreign atom if any is. It needn't be the easiest site. A group's atoms all get the same velocity, and the threshold for a recoil of just one of them could be quite different. A sample was searched again in other functionals. Three thresholds in r²SCAN were checked against electron-beam damage. A threshold's largest part is the energy to free an atom, which was checked by 24 elements' cohesive energies, without zero-point or spin–orbit terms. In r²SCAN those are a mean of 0.36 eV (6%) off, and the differences between elements 0.51 eV (25%), of which 94% have the right sign. The three thresholds meet the marks that were set beforehand, but those differences miss theirs, of 20%, so a comparison between elemental solids is rough."], "members": [{"member": "1 in the cell, or 1.2 per nm²: Br from atom 60, with 1 bond to Al", "note": "BrAl leaves.", "r²SCAN": 3.55}, {"member": "3 in the cell, or 3.6 per nm²: Br from atom 62, with 1 bond to Al", "note": "BrAl leaves.", "r²SCAN": 3.48}, {"member": "4 in the cell, or 4.8 per nm²: Br from atom 61, with 1 bond to Al", "note": "Br₃Al leaves.", "r²SCAN": 3.85}, {"member": "6 in the cell, or 7.3 per nm²: Br from atom 61, with 1 bond to Al", "note": "Br₃Al leaves.", "r²SCAN": 3.72}, {"member": "9 in the cell, or 10.9 per nm²: Br from atom 66, with 1 bond to Al", "note": "Br₃Al leaves. Its own record lists doubts.", "r²SCAN": 3.1}, {"member": "12 in the cell, or 14.5 per nm²: Br from atom 61, with 1 bond to Al", "note": "Its own record lists doubts.", "r²SCAN": 6.04}]}, {"quantity": "the frozen removal energy, in eV", "methods_and_checks": ["In VASP, on few k-points. The energy to take the kicked atoms far away with every atom frozen, theirs and the slab's, as single points on the r²SCAN structure. The slab and the free atoms are each neutral, and each the lowest that a few starting spins led to. The other methods start from r²SCAN's electronic states, and only rVV10 has long-range dispersion. Nothing relaxes, so it's more than a desorption energy. It can't be measured."], "members": [{"member": "1 in the cell, or 1.2 per nm²: Br from atom 60, with 1 bond to Al", "r²SCAN": 3.07, "r²SCAN+rVV10": 3.18, "PBEsol": 3.21, "RPBE": 2.73}, {"member": "3 in the cell, or 3.6 per nm²: Br from atom 62, with 1 bond to Al", "r²SCAN": 3.06, "r²SCAN+rVV10": 3.23, "PBEsol": 3.23, "RPBE": 2.75}, {"member": "4 in the cell, or 4.8 per nm²: Br from atom 61, with 1 bond to Al", "r²SCAN": 4.0, "r²SCAN+rVV10": 4.12, "PBEsol": 4.01, "RPBE": 3.51}, {"member": "6 in the cell, or 7.3 per nm²: Br from atom 61, with 1 bond to Al", "r²SCAN": 4.34, "r²SCAN+rVV10": 4.43, "PBEsol": 4.38, "RPBE": 3.93}, {"member": "9 in the cell, or 10.9 per nm²: Br from atom 66, with 1 bond to Al", "note": "Its own record lists doubts.", "r²SCAN": 4.34, "r²SCAN+rVV10": 4.44, "PBEsol": 4.39, "RPBE": 3.95}, {"member": "12 in the cell, or 14.5 per nm²: Br from atom 61, with 1 bond to Al", "note": "Its own record lists doubts.", "r²SCAN": 4.21, "r²SCAN+rVV10": 4.33, "PBEsol": 4.25, "RPBE": 3.75}], "agreement": {"margin": 0.1, "all methods": {"on_each_member's_sign": {"agree": 6, "disagree": 0}, "on_each_pair's_order": {"agree": 12, "disagree": 0, "too_close_to_tell": 3}}, "r²SCAN+rVV10 against r²SCAN": {"on_each_member's_sign": {"agree": 6, "disagree": 0}, "on_each_pair's_order": {"agree": 12, "disagree": 0, "too_close_to_tell": 3}, "mean_difference": 0.118, "mean_absolute_difference_as_percent_of_the_mean_size": 3.1, "mean_absolute_difference_in_changes_between_members_as_percent_of_their_mean_size": 4.5}, "PBEsol against r²SCAN": {"on_each_member's_sign": {"agree": 6, "disagree": 0}, "on_each_pair's_order": {"agree": 13, "disagree": 0, "too_close_to_tell": 2}, "mean_difference": 0.075, "mean_absolute_difference_as_percent_of_the_mean_size": 2.0, "mean_absolute_difference_in_changes_between_members_as_percent_of_their_mean_size": 10.7}, "RPBE against r²SCAN": {"on_each_member's_sign": {"agree": 6, "disagree": 0}, "on_each_pair's_order": {"agree": 13, "disagree": 0, "too_close_to_tell": 2}, "mean_difference": -0.4, "mean_absolute_difference_as_percent_of_the_mean_size": 10.4, "mean_absolute_difference_in_changes_between_members_as_percent_of_their_mean_size": 12.3}}}]}